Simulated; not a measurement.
{"formula": "LaPd2Ga3", "space_group": "P6/mmm", "property": "optical response and colour of a metal", "method": {"name": "r²SCAN", "program": "dft", "known_error": "In our tests on 21 metals, its reflectance near 633 nm missed the measured one by 4 percentage points in the median, but by 19 to 28 in copper, TiN and AuAl₂, and in an earlier test by 38 in VN."}, "notes": ["The spectrum is that of independent particles, without local fields or spin–orbit coupling. The free electrons' damping isn't calculated, but taken as 0.1 eV. The transitions between bands are smeared by 0.1 eV, and their lifetimes, which would smooth peaks and dips, are left out.", "A reflectance is a flat surface's at normal incidence, and the colour is that of its mirror reflection in daylight. They and ε are means over polarisations. The film is free-standing and has that mean ε, and the sunlight is AM1.5G. The sphere is far smaller than the wavelength, and a value for a range is a mean over photon energy.", "r²SCAN misplaces the f levels of La, so the transitions from or to them are unreliable.", "The lowest plasmon is taken as the first energy at which ε₁ rises through zero with an ε₂ under 2, or under 5 if that zero is sharp. The strongest peak of energy loss can lie far higher. Over 8 eV ε₁ often grazes zero, so the plasmon can be many eV wide, and another zero could have counted. Its energy hasn't been tested against measurement."], "values": {"unscreened_plasma_energy_of_free_electrons_eV": 5.74, "least_unscreened_plasma_energy_over_polarisations_eV": 5.02, "polarisation_of_plasmon_and_onset": "across c", "lowest_plasmon_eV": 13.71, "interband_onset_eV": null, "reflectance_percent": {"450 nm": 46, "550 nm": 52, "633 nm": 63, "650 nm": 64}, "permittivity_at_633_nm": {"ε1": -8.7, "ε2": 15}, "interband_ε2": {"0.5 eV": 26, "0.75 eV": 13, "1 eV": 13, "1.25 eV": 19, "1.5 eV": 22, "2 eV": 14, "3 eV": 8.6, "5 eV": 10}, "plasmonic_quality_−ε1/ε2_at_633_nm": 0.58, "colour_CIELAB": {"L*": 79, "a*": 6, "b*": 9, "C*": 11}, "sunlight_absorbed_by_an_opaque_piece_percent": 38, "daylight_through_a_10_nm_film_percent": 35, "width_of_hyperbolic_range_eV": 0.0, "absorption_of_a_small_sphere_in_water_um2_per_um3": {"400 to 700 nm": 23, "700 to 1350 nm": 6.1}, "mean_interband_ε2_from_800_to_2500_nm": 17}, "structure": {"cell": {"a": 5.432, "c": 4.306}, "sites": [["La", "1a", 0, 0, 0], ["Pd", "2c", "1/3", "2/3", 0], ["Ga", "3g", 0.5, 0, 0.5]], "relaxed_in": "r²SCAN", "starting_structure": "a measured one from the Crystallography Open Database"}, "ground_state": {"method": "r²SCAN", "program": "dft", "energy_above_hull_meV_per_atom": 20, "magnetic_order": "none"}, "notes_on_the_results": {"notes": ["The free electrons' plasma energy is 5.74 eV (6.1 across c and 5.0 along c). The plasmon is given for light polarised across c, where the crystal conducts best. That polarisation's ε₁ first rises through zero at 3.07 eV, but with an ε₂ of 7.9 that is too damped to count as a plasmon. The lowest zero that is sharp, or has little loss, is the plasmon at 13.71 eV.", "Up to 8 eV, the mean ε₂ of the transitions between bands has local peaks of 22 at 1.6 eV and 11 at 4.8 eV. For light polarised across c, the ε₂ of the transitions between bands is already over 1 at 0.3 eV, the lowest energy that is looked at, so no onset is given. A clear window, in which it stays under 1 just above the plasmon, is looked for only where the plasmon lies under 5 eV.", "At 633 nm, depending on the polarisation, it reflects 66% across c and 58% along c, a contrast of 8 points.", "The absorption of a small sphere of it in water has no strong, clear peak between 0.5 and 5 eV, but rises to 49 μm² per μm³ by 5 eV. The sphere's plasmon needs ε₁ near −3.5 and a small ε₂.", "From 1.08 eV to 1.33 eV, ε₁ is negative for one polarisation and positive for another. But to count as hyperbolic it has to be larger in size than ε₂ in both, and no such range is 0.05 eV wide. Within that stretch it comes nearest at 1.20 eV, where ε is −14 + 14i across c and 11 + 26i along c."]}, "run_times": {"this_property": ["r²SCAN single point with independent-particle optics (6 atoms, 640 k-points, 55 empty bands): 12 min on 4 vCPUs (AMD EPYC)."]}}